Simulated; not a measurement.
{"formula": "BaLa2ZnO5", "space_group": "I4/mcm", "property": "permittivity and refractive index", "units": {}, "notes": ["The starting structure is a measured one from the Crystallography Open Database, with 18 atoms in the primitive cell.", "A method without structure_from relaxed the crystal itself. Its time sums all of its runs on this crystal, with any search of magnetic orders. A method with structure_from starts from that ground state, whose runs its time leaves out, and so does one with relaxed_again_from, which then relaxes the crystal by its own method. Runs on elements and free atoms, which many crystals share, are mostly left out too. Machines differ, so like runs' times can differ severalfold. K-points are counted before symmetry."], "notes_on_several_methods": [{"methods": ["B3LYP", "HSE06", "HSE06+D3", "HSEsol", "PBE0", "r²SCAN0", "r²SCANh"], "note": "The force constants come from a coarser k-mesh than usual, and are corrected by the change that r²SCAN shows between the two."}], "caution": "Some of these results are doubtful; see the notes after them.", "calculated": {"the local density approximation": [{"method": "LDA", "program": "our DFT code", "structure_from": "LDA", "calculation": "the dielectric response", "qualified_as": {"refractive index": "of the electrons alone, at long wavelengths", "birefringence": "of the electrons alone, at long wavelengths; in size"}, "caution": "Some of these results are doubtful; see the notes after them.", "values": {"static permittivity": 28.9, "electronic permittivity": 4.9, "refractive index": 2.21, "birefringence": 0.0307}, "details": {"static permittivity": "a mean over directions, with 31.1 along a and 24.4 along c of the calculated I4/mcm cell", "electronic permittivity": "a mean over directions, with 4.95 along a and 4.81 along c of the calculated I4/mcm cell", "refractive index": "a mean over directions, with 2.22 along a and 2.19 along c of the calculated I4/mcm cell"}, "vCPU_hours": 0.098, "longest_run": "Our DFT code, LDA DFPT Γ-point phonons, permittivity and Born charges with their ground state (18 atoms, 32 k-points, 32-point k-mesh for the density and further k-points of its own for the field's response): 22 s on 16 vCPUs (AMD EPYC)"}], "GGAs": [{"method": "BLYP", "program": "our DFT code", "structure_from": "BLYP", "calculation": "the dielectric response", "qualified_as": {"refractive index": "of the electrons alone, at long wavelengths", "birefringence": "of the electrons alone, at long wavelengths; in size"}, "caution": "Some of these results are doubtful; see the notes after them.", "values": {"static permittivity": 51.7, "electronic permittivity": 4.62, "refractive index": 2.15, "birefringence": 0.022}, "details": {"static permittivity": "a mean over directions, with 59.7 along a and 35.6 along c of the calculated I4/mcm cell", "electronic permittivity": "a mean over directions, with 4.65 along a and 4.56 along c of the calculated I4/mcm cell", "refractive index": "a mean over directions, with 2.16 along a and 2.13 along c of the calculated I4/mcm cell"}, "vCPU_hours": 0.12, "longest_run": "Our DFT code, BLYP DFPT Γ-point phonons, permittivity and Born charges with their ground state (18 atoms, 32 k-points, 32-point k-mesh for the density and further k-points of its own for the field's response): 26 s on 16 vCPUs (AMD EPYC)"}, {"method": "PBE", "program": "our DFT code", "structure_from": "PBE", "calculation": "the dielectric response", "qualified_as": {"refractive index": "of the electrons alone, at long wavelengths", "birefringence": "of the electrons alone, at long wavelengths; in size"}, "caution": "Some of these results are doubtful; see the notes after them.", "values": {"static permittivity": 41.2, "electronic permittivity": 4.8, "refractive index": 2.19, "birefringence": 0.0247}, "details": {"static permittivity": "a mean over directions, with 45.8 along a and 32.2 along c of the calculated I4/mcm cell", "electronic permittivity": "a mean over directions, with 4.84 along a and 4.73 along c of the calculated I4/mcm cell", "refractive index": "a mean over directions, with 2.2 along a and 2.17 along c of the calculated I4/mcm cell"}, "vCPU_hours": 0.56, "longest_run": "Our DFT code, PBE DFPT Γ-point phonons, permittivity and Born charges with their ground state (18 atoms, 32 k-points, 64-point k-mesh for the field's response in a reduced basis): 2.1 min on 16 vCPUs (AMD EPYC)"}, {"method": "PBEsol", "program": "our DFT code", "structure_from": "PBEsol", "calculation": "the dielectric response", "qualified_as": {"refractive index": "of the electrons alone, at long wavelengths", "birefringence": "of the electrons alone, at long wavelengths; in size"}, "caution": "Some of these results are doubtful; see the notes after them.", "values": {"static permittivity": 32.9, "electronic permittivity": 4.9, "refractive index": 2.21, "birefringence": 0.0285}, "details": {"static permittivity": "a mean over directions, with 35.6 along a and 27.5 along c of the calculated I4/mcm cell", "electronic permittivity": "a mean over directions, with 4.95 along a and 4.82 along c of the calculated I4/mcm cell", "refractive index": "a mean over directions, with 2.22 along a and 2.2 along c of the calculated I4/mcm cell"}, "vCPU_hours": 0.076, "longest_run": "Our DFT code, PBEsol DFPT Γ-point phonons, permittivity and Born charges with their ground state (18 atoms, 32 k-points, 32-point k-mesh for the density and further k-points of its own for the field's response): 17 s on 16 vCPUs (AMD EPYC)"}, {"method": "revPBE", "program": "our DFT code", "structure_from": "revPBE", "calculation": "the dielectric response", "qualified_as": {"refractive index": "of the electrons alone, at long wavelengths", "birefringence": "of the electrons alone, at long wavelengths; in size"}, "caution": "Some of these results are doubtful; see the notes after them.", "values": {"static permittivity": 50.5, "electronic permittivity": 4.76, "refractive index": 2.18, "birefringence": 0.0238}, "details": {"static permittivity": "a mean over directions, with 57.2 along a and 37.3 along c of the calculated I4/mcm cell", "electronic permittivity": "a mean over directions, with 4.79 along a and 4.69 along c of the calculated I4/mcm cell", "refractive index": "a mean over directions, with 2.19 along a and 2.17 along c of the calculated I4/mcm cell"}, "vCPU_hours": 0.13, "longest_run": "Our DFT code, revPBE DFPT Γ-point phonons, permittivity and Born charges with their ground state (18 atoms, 32 k-points, 32-point k-mesh for the density and further k-points of its own for the field's response): 29 s on 16 vCPUs (AMD EPYC)"}, {"method": "RPBE", "program": "our DFT code", "structure_from": "RPBE", "calculation": "the dielectric response", "qualified_as": {"refractive index": "of the electrons alone, at long wavelengths", "birefringence": "of the electrons alone, at long wavelengths; in size"}, "caution": "Some of these results are doubtful; see the notes after them.", "values": {"static permittivity": 55.3, "electronic permittivity": 4.74, "refractive index": 2.18, "birefringence": 0.023}, "details": {"static permittivity": "a mean over directions, with 63.3 along a and 39.5 along c of the calculated I4/mcm cell", "electronic permittivity": "a mean over directions, with 4.78 along a and 4.68 along c of the calculated I4/mcm cell", "refractive index": "a mean over directions, with 2.19 along a and 2.16 along c of the calculated I4/mcm cell"}, "vCPU_hours": 0.12, "longest_run": "Our DFT code, RPBE DFPT Γ-point phonons, permittivity and Born charges with their ground state (18 atoms, 32 k-points, 32-point k-mesh for the density and further k-points of its own for the field's response): 28 s on 16 vCPUs (Intel Xeon)"}], "GGAs with dispersion forces": [{"method": "PBE+D3", "program": "our DFT code", "structure_from": "PBE+D3", "calculation": "the dielectric response", "qualified_as": {"refractive index": "of the electrons alone, at long wavelengths", "birefringence": "of the electrons alone, at long wavelengths; in size"}, "caution": "Some of these results are doubtful; see the notes after them.", "values": {"static permittivity": 34.0, "electronic permittivity": 4.83, "refractive index": 2.2, "birefringence": 0.0273}, "details": {"static permittivity": "a mean over directions, with 37.2 along a and 27.8 along c of the calculated I4/mcm cell", "electronic permittivity": "a mean over directions, with 4.87 along a and 4.75 along c of the calculated I4/mcm cell", "refractive index": "a mean over directions, with 2.21 along a and 2.18 along c of the calculated I4/mcm cell"}, "vCPU_hours": 0.78, "longest_run": "Our DFT code, PBE+D3 DFPT Γ-point phonons, permittivity and Born charges with their ground state (18 atoms, 32 k-points, 64-point k-mesh for the field's response in a reduced basis): 2.9 min on 16 vCPUs (Intel Xeon)"}, {"method": "revPBE+D3", "program": "our DFT code", "structure_from": "revPBE+D3", "calculation": "the dielectric response", "qualified_as": {"refractive index": "of the electrons alone, at long wavelengths", "birefringence": "of the electrons alone, at long wavelengths; in size"}, "caution": "Some of these results are doubtful; see the notes after them.", "values": {"static permittivity": 34.2, "electronic permittivity": 4.8, "refractive index": 2.19, "birefringence": 0.0282}, "details": {"static permittivity": "a mean over directions, with 37.3 along a and 27.9 along c of the calculated I4/mcm cell", "electronic permittivity": "a mean over directions, with 4.84 along a and 4.72 along c of the calculated I4/mcm cell", "refractive index": "a mean over directions, with 2.2 along a and 2.17 along c of the calculated I4/mcm cell"}, "vCPU_hours": 0.12, "longest_run": "Our DFT code, revPBE+D3 DFPT Γ-point phonons, permittivity and Born charges with their ground state (18 atoms, 32 k-points, 32-point k-mesh for the density and further k-points of its own for the field's response): 28 s on 16 vCPUs (Intel Xeon)"}], "meta-GGAs": [{"method": "r²SCAN", "program": "our DFT code", "structure_from": "r²SCAN", "calculation": "the dielectric response", "qualified_as": {"refractive index": "of the electrons alone, at long wavelengths", "birefringence": "of the electrons alone, at long wavelengths; in size"}, "values": {"static permittivity": 31.0, "electronic permittivity": 4.45, "refractive index": 2.11, "birefringence": 0.0288}, "details": {"static permittivity": "a mean over directions, with 34 along a and 25 along c of the calculated I4/mcm cell", "electronic permittivity": "a mean over directions, with 4.49 along a and 4.37 along c of the calculated I4/mcm cell", "refractive index": "a mean over directions, with 2.12 along a and 2.09 along c of the calculated I4/mcm cell"}, "vCPU_hours": 0.1, "longest_run": "Our DFT code, r²SCAN DFPT Γ-point phonons, permittivity and Born charges with their ground state (18 atoms, 32 k-points, further k-points of its own for the field's response): 23 s on 16 vCPUs (AMD EPYC)"}, {"method": "r²SCAN", "program": "VASP 6.6.1", "structure_from": "r²SCAN", "calculation": "the dielectric response", "qualified_as": {"refractive index": "of the electrons alone, at long wavelengths", "birefringence": "of the electrons alone, at long wavelengths; in size"}, "notes": ["VASP calculated the response to a field from finite fields, and the vibrations at Γ from displacements in r²SCAN, for the crystal as our DFT code relaxed it."], "values": {"static permittivity": 31.4, "electronic permittivity": 4.45, "refractive index": 2.11, "birefringence": 0.0296}, "details": {"static permittivity": "a mean over directions, with 34.7 along a and 24.9 along c of the calculated I4/mcm cell", "electronic permittivity": "a mean over directions, with 4.49 along a and 4.36 along c of the calculated I4/mcm cell", "refractive index": "a mean over directions, with 2.12 along a and 2.09 along c of the calculated I4/mcm cell"}}, {"method": "r²SCAN", "program": "our DFT code", "structure_from": "r²SCAN+rVV10", "calculation": "the dielectric response", "qualified_as": {"refractive index": "of the electrons alone, at long wavelengths", "birefringence": "of the electrons alone, at long wavelengths; in size"}, "values": {"electronic permittivity": 4.47, "refractive index": 2.11, "birefringence": 0.03}, "details": {"electronic permittivity": "a mean over directions, with 4.51 along a and 4.38 along c of the calculated I4/mcm cell", "refractive index": "a mean over directions, with 2.12 along a and 2.09 along c of the calculated I4/mcm cell"}, "vCPU_hours": 0.43, "longest_run": "Our DFT code, r²SCAN+rVV10 finite-difference Γ-point phonons with their ground state (18 atoms, 32 k-points): 77 s on 16 vCPUs (Intel Xeon)", "time_is_shared_with": ["r²SCAN+rVV10"]}, {"method": "r²SCAN", "program": "our DFT code", "structure_from": "r²SCAN+D4", "calculation": "the dielectric response", "qualified_as": {"refractive index": "of the electrons alone, at long wavelengths", "birefringence": "of the electrons alone, at long wavelengths; in size"}, "values": {"electronic permittivity": 4.46, "refractive index": 2.11, "birefringence": 0.0292}, "details": {"electronic permittivity": "a mean over directions, with 4.5 along a and 4.38 along c of the calculated I4/mcm cell", "refractive index": "a mean over directions, with 2.12 along a and 2.09 along c of the calculated I4/mcm cell"}, "vCPU_hours": 0.26, "longest_run": "Our DFT code, r²SCAN+D4 finite-difference Γ-point phonons with their ground state (18 atoms, 32 k-points): 49 s on 16 vCPUs (AMD EPYC)", "time_is_shared_with": ["r²SCAN+D4"]}, {"method": "r²SCAN+D3", "program": "our DFT code", "structure_from": "r²SCAN+D3", "calculation": "the dielectric response", "qualified_as": {"refractive index": "of the electrons alone, at long wavelengths", "birefringence": "of the electrons alone, at long wavelengths; in size"}, "caution": "Some of these results are doubtful; see the notes after them.", "values": {"static permittivity": 28.9, "electronic permittivity": 4.46, "refractive index": 2.11, "birefringence": 0.0296}, "details": {"static permittivity": "a mean over directions, with 31.5 along a and 23.8 along c of the calculated I4/mcm cell", "electronic permittivity": "a mean over directions, with 4.51 along a and 4.38 along c of the calculated I4/mcm cell", "refractive index": "a mean over directions, with 2.12 along a and 2.09 along c of the calculated I4/mcm cell"}, "vCPU_hours": 0.15, "longest_run": "Our DFT code, r²SCAN+D3 DFPT Γ-point phonons, permittivity and Born charges with their ground state (18 atoms, 32 k-points, 32-point k-mesh for the density and further k-points of its own for the field's response): 33 s on 16 vCPUs (AMD EPYC)"}, {"method": "r²SCAN+D4", "program": "our DFT code", "structure_from": "r²SCAN+D4", "calculation": "the dielectric response", "values": {"static permittivity": 29.9}, "details": {"static permittivity": "a mean over directions, with 32.6 along a and 24.4 along c of the calculated I4/mcm cell"}, "vCPU_hours": 0.26, "longest_run": "Our DFT code, r²SCAN+D4 finite-difference Γ-point phonons with their ground state (18 atoms, 32 k-points): 49 s on 16 vCPUs (AMD EPYC)", "time_is_shared_with": ["r²SCAN"]}, {"method": "r²SCAN+rVV10", "program": "our DFT code", "structure_from": "r²SCAN+rVV10", "calculation": "the dielectric response", "values": {"static permittivity": 28.1}, "details": {"static permittivity": "a mean over directions, with 30.6 along a and 23.2 along c of the calculated I4/mcm cell"}, "vCPU_hours": 0.43, "longest_run": "Our DFT code, r²SCAN+rVV10 finite-difference Γ-point phonons with their ground state (18 atoms, 32 k-points): 77 s on 16 vCPUs (Intel Xeon)", "time_is_shared_with": ["r²SCAN"]}], "hybrid functionals": [{"method": "B3LYP", "program": "our DFT code", "structure_from": "B3LYP", "calculation": "the dielectric response", "qualified_as": {"refractive index": "of the electrons alone, at long wavelengths", "birefringence": "of the electrons alone, at long wavelengths; in size"}, "values": {"static permittivity": 39.6, "electronic permittivity": 4.09, "refractive index": 2.02, "birefringence": 0.0182}, "details": {"static permittivity": "a mean over directions, with 44.4 along a and 30 along c of the calculated I4/mcm cell", "electronic permittivity": "a mean over directions, with 4.12 along a and 4.04 along c of the calculated I4/mcm cell", "refractive index": "a mean over directions, with 2.03 along a and 2.01 along c of the calculated I4/mcm cell"}, "vCPU_hours": 3.6, "longest_run": "Our DFT code, B3LYP DFPT Γ-point phonons with their ground state (18 atoms, 16 k-points): 7.1 min on 16 vCPUs (AMD EPYC)"}, {"method": "HSE06", "program": "our DFT code", "structure_from": "HSE06", "calculation": "the dielectric response", "qualified_as": {"refractive index": "of the electrons alone, at long wavelengths", "birefringence": "of the electrons alone, at long wavelengths; in size"}, "values": {"static permittivity": 33.7, "electronic permittivity": 4.16, "refractive index": 2.04, "birefringence": 0.0209}, "details": {"static permittivity": "a mean over directions, with 36.6 along a and 28.1 along c of the calculated I4/mcm cell", "electronic permittivity": "a mean over directions, with 4.19 along a and 4.1 along c of the calculated I4/mcm cell", "refractive index": "a mean over directions, with 2.05 along a and 2.03 along c of the calculated I4/mcm cell"}, "vCPU_hours": 1.8, "longest_run": "Our DFT code, HSE06 DFPT permittivity and Born charges with their ground state (18 atoms, 16 k-points): 3.1 min on 16 vCPUs (Intel Xeon)"}, {"method": "HSE06+D3", "program": "our DFT code", "structure_from": "HSE06+D3", "calculation": "the dielectric response", "qualified_as": {"refractive index": "of the electrons alone, at long wavelengths", "birefringence": "of the electrons alone, at long wavelengths; in size"}, "values": {"static permittivity": 26.9, "electronic permittivity": 4.2, "refractive index": 2.05, "birefringence": 0.0239}, "details": {"static permittivity": "a mean over directions, with 28.6 along a and 23.3 along c of the calculated I4/mcm cell", "electronic permittivity": "a mean over directions, with 4.23 along a and 4.13 along c of the calculated I4/mcm cell", "refractive index": "a mean over directions, with 2.06 along a and 2.03 along c of the calculated I4/mcm cell"}, "vCPU_hours": 2.5, "longest_run": "Our DFT code, HSE06 DFPT permittivity and Born charges with their ground state (18 atoms, 16 k-points): 5.0 min on 16 vCPUs (Intel Xeon)"}, {"method": "HSEsol", "program": "our DFT code", "structure_from": "HSEsol", "calculation": "the dielectric response", "qualified_as": {"refractive index": "of the electrons alone, at long wavelengths", "birefringence": "of the electrons alone, at long wavelengths; in size"}, "values": {"static permittivity": 28.8, "electronic permittivity": 4.22, "refractive index": 2.05, "birefringence": 0.0231}, "details": {"static permittivity": "a mean over directions, with 30.8 along a and 24.8 along c of the calculated I4/mcm cell", "electronic permittivity": "a mean over directions, with 4.25 along a and 4.16 along c of the calculated I4/mcm cell", "refractive index": "a mean over directions, with 2.06 along a and 2.04 along c of the calculated I4/mcm cell"}, "vCPU_hours": 3.2, "longest_run": "Our DFT code, HSEsol DFPT Γ-point phonons with their ground state (18 atoms, 16 k-points): 8.2 min on 16 vCPUs (AMD EPYC)"}, {"method": "PBE0", "program": "our DFT code", "structure_from": "PBE0", "calculation": "the dielectric response", "qualified_as": {"refractive index": "of the electrons alone, at long wavelengths", "birefringence": "of the electrons alone, at long wavelengths; in size"}, "values": {"static permittivity": 32.8, "electronic permittivity": 4.14, "refractive index": 2.03, "birefringence": 0.0205}, "details": {"static permittivity": "a mean over directions, with 35.6 along a and 27.4 along c of the calculated I4/mcm cell", "electronic permittivity": "a mean over directions, with 4.17 along a and 4.09 along c of the calculated I4/mcm cell", "refractive index": "a mean over directions, with 2.04 along a and 2.02 along c of the calculated I4/mcm cell"}, "vCPU_hours": 4.1, "longest_run": "Our DFT code, PBE0 DFPT Γ-point phonons with their ground state (18 atoms, 16 k-points): 11 min on 16 vCPUs (AMD EPYC)"}, {"method": "r²SCAN0", "program": "our DFT code", "structure_from": "r²SCAN0", "calculation": "the dielectric response", "qualified_as": {"refractive index": "of the electrons alone, at long wavelengths", "birefringence": "of the electrons alone, at long wavelengths; in size"}, "values": {"static permittivity": 27.9, "electronic permittivity": 3.98, "refractive index": 1.99, "birefringence": 0.0217}, "details": {"static permittivity": "a mean over directions, with 30.1 along a and 23.4 along c of the calculated I4/mcm cell", "electronic permittivity": "a mean over directions, with 4.01 along a and 3.92 along c of the calculated I4/mcm cell", "refractive index": "a mean over directions, with 2 along a and 1.98 along c of the calculated I4/mcm cell"}, "vCPU_hours": 4.9, "longest_run": "Our DFT code, r²SCAN0 DFPT Γ-point phonons with their ground state (18 atoms, 16 k-points): 13 min on 16 vCPUs (AMD EPYC)"}, {"method": "r²SCANh", "program": "our DFT code", "structure_from": "r²SCANh", "calculation": "the dielectric response", "qualified_as": {"refractive index": "of the electrons alone, at long wavelengths", "birefringence": "of the electrons alone, at long wavelengths; in size"}, "values": {"static permittivity": 29.6, "electronic permittivity": 4.22, "refractive index": 2.05, "birefringence": 0.0249}, "details": {"static permittivity": "a mean over directions, with 32.3 along a and 24.3 along c of the calculated I4/mcm cell", "electronic permittivity": "a mean over directions, with 4.25 along a and 4.15 along c of the calculated I4/mcm cell", "refractive index": "a mean over directions, with 2.06 along a and 2.04 along c of the calculated I4/mcm cell"}, "vCPU_hours": 3.0, "longest_run": "Our DFT code, r²SCANh DFPT Γ-point phonons with their ground state (18 atoms, 16 k-points): 8.2 min on 16 vCPUs (AMD EPYC)"}]}, "notes_on_the_results": {"notes_on_several_methods": [{"methods": ["LDA", "BLYP", "PBE", "PBEsol", "revPBE", "RPBE", "PBE+D3", "revPBE+D3", "r²SCAN in our DFT code, on the structure from r²SCAN", "r²SCAN+D3"], "note": "The k-mesh may be coarse for the vibrations. It wasn't refined further, since a small error in their forces would change the static permittivity by under 4%."}]}}